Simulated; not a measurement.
{"formula": "KVOF3", "space_group": "Pnma", "property": "orbital make-up of the electronic states", "method": {"name": "r²SCAN+U (U = 1 eV on V), with Löwdin's projections of the states", "program": "our DFT code", "known_error": "In our tests on eleven compounds of Cr to Ni, VASP's U, which acts on other orbitals than our DFT code's, gave the d states 1 to 9 points more of the valence edge, in one made the lowest empty state another band's, and moved the d states' centre up by up to 0.4 eV and the anion's p down by up to 0.6 in the five where those were compared, while another choice of orbitals often changes a share by 10 to 60% of itself."}, "notes": ["Our DFT code projects the states on free atoms' orbitals, made orthogonal by Löwdin's method, and our own script averages over energy, so counts and shares are approximate.", "A shell's centre is the mean energy of the middle 80% of its filled states, over all its element's atoms, and its marks are the means around their 10% and 90% points. Its count includes its share of the bonds, so a formally empty shell has one too.", "What a shell has below the lowest energy that is counted, as in the 2s bands of N, O and F, is left out, so its count can be short.", "Energies are from the valence-band top, and states are counted down to −12 eV, or −17 for K 3p. A shell may have gaps between its marks, so its centre is a mean and needn't be a level. Weight in a distant band can pull a mark far out, and the centre too.", "The U lowers the filled states of the shell that it acts on and raises the empty ones, so these figures depend on its size.", "The shares of the highest filled and the lowest empty state are means over any states that are degenerate with them. Those within 0.3 eV can differ, since a flatter band nearby can outweigh that state.", "The rest of the states lies in shells that aren't named, such as most elements' outer s, or in no orbital, as between the atoms. Most metals' empty p shells aren't projected on, so their neighbours' counts and shares take in part of that weight.", "The remaining notes are on the crystal's structure and ground state.", "In our tests on five chlorides and bromides, the gap in r²SCAN with a U was up to 1.5 eV too narrow. We have tested no fluoride, whose gap may be several eV too narrow.", "r²SCAN+U can choose the wrong magnetic order, or give one to a crystal that really has none.", "A U can give moments to a compound with one d electron that really has none, as it does the metal SrVO₃, and VO₂, whose ions really pair."], "caution": "The crystal's structure or ground state is in some doubt; see the notes after the results.", "structure": {"cell": {"a": 7.185, "b": 7.531, "c": 13.127}, "sites": [["K", "4c", 0.0895, 0.25, 0.1036], ["K", "4c", 0.3259, 0.25, 0.6419], ["V", "8d", 0.135, 0.0038, 0.3953], ["O", "8d", 0.1217, 0.038, 0.2755], ["F", "4c", 0.2, 0.25, 0.4385], ["F", "4c", 0.4304, 0.25, 0.8911], ["F", "8d", 0.1159, 0.0541, 0.9185], ["F", "8d", 0.1229, 0.5372, 0.5615]], "relaxed_in": "r²SCAN+U (U = 1 eV on V)", "starting_structure": "a calculated one from the Materials Project"}, "values": {"filled_shells": {"K 3p": {"electrons_per_atom": 6.0, "centre_eV": -11.95, "lower_mark_eV": -12.2, "upper_mark_eV": -11.7}, "V 3d": {"electrons_per_atom": 2.9, "centre_eV": -3.23, "lower_mark_eV": -5.9, "upper_mark_eV": 0.0}, "O 2p": {"electrons_per_atom": 4.6, "centre_eV": -3.05, "lower_mark_eV": -4.3, "upper_mark_eV": -2.5}, "F 2p": {"electrons_per_atom": 5.6, "centre_eV": -4.51, "lower_mark_eV": -6.0, "upper_mark_eV": -3.1}}, "shares_within_0.3_eV_of_the_valence_band_top_percent": {"V 3d": 80, "F 2p": 19, "the rest": 2}, "shares_within_0.3_eV_of_the_conduction_band_bottom_percent": {"V 3d": 70, "O 2p": 23, "F 2p": 3, "the rest": 3}, "shares_of_the_highest_filled_state_percent": {"V 3d": 79, "F 2p": 20, "the rest": 2}, "shares_of_the_lowest_empty_state_percent": {"V 3d": 71, "O 2p": 23, "F 2p": 2, "the rest": 4}}, "ground_state": {"method": "r²SCAN+U", "program": "our DFT code", "energy_above_hull_meV_per_atom": 0, "magnetic_order": "antiferromagnetic"}, "notes_on_the_results": {"notes": ["The highest energy at which K 3p holds most of the states is −11.66 eV, and the next band begins 4.80 eV above that.", "The remaining notes are on the crystal's structure and ground state.", "The electrons with a U may settle in several states, and this is the lowest that a search found in this cell."]}, "run_times": {"this_property": ["Our DFT code, r²SCAN+U single point with density of states (48 atoms, 48 k-points, 320-point k-mesh for the density of states, spin-polarised): 5.9 min on 16 vCPUs (AMD EPYC)."]}}